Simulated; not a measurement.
{"formula": "YbIn2S4", "space_group": "Cccm", "property": "band gap", "method": {"name": "HSE06, without phonons or spin–orbit coupling, but for the values that name the coupling", "program": "dft", "known_error": "In our tests on two compounds of divalent ytterbium, HSE06's gap without spin–orbit coupling was 0.3 and 0.85 eV narrower than the measured one."}, "notes": ["HSE06's band edges were sought on its k-mesh, at points where the ground state's bands lie at or near their edges, and where its own levels pointed to a narrower gap. So a place that symmetry doesn't fix is usually taken from those bands, and is only rough.", "The change that spin–orbit coupling makes to the gap is from HSE06 made self-consistent with it.", "HSE06 puts ytterbium's filled 4f levels too high, so a gap that starts from them is too narrow, and far too narrow with the coupling.", "Coordinates of k are in the reciprocal axes of the conventional cell.", "The remaining notes are on the crystal's structure and ground state.", "r²SCAN binds trivalent Yb too weakly, by about 0.6 eV for each Yb atom beyond its usual error, and divalent YbCl₂ by 0.4, in our tests against measurement.", "r²SCAN puts ytterbium's filled 4f states too high, so the real gap may be much wider than r²SCAN's."], "structure": {"cell": {"a": 6.573, "b": 10.042, "c": 10.129}, "sites": [["Yb", "4a", 0, 0, 0.25], ["In", "8l", 0.0043, 0.2844, 0], ["S", "8k", 0.25, 0.25, 0.1848], ["S", "8l", 0.2092, 0.9322, 0]], "relaxed_in": "r²SCAN", "starting_structure": "a calculated one from the Materials Project"}, "values": {"band_gap_eV": 1.52, "gap_type": "indirect, but nearly direct", "valence_top_at": "near k = (0, 0.67, 0)", "conduction_bottom_at": "Γ", "least_direct_gap_eV": 1.54, "least_direct_gap_at": "Γ", "band_gap_with_spin_orbit_eV": 0.95, "least_direct_gap_with_spin_orbit_eV": 0.96}, "ground_state": {"method": "r²SCAN", "program": "dft", "energy_above_hull_meV_per_atom": 66, "band_gap_eV": 0.06, "band_gap_with_spin_orbit_eV": 0.0, "magnetic_order": "none"}, "run_times": {"this_property": ["HSE06 single point with band energies, 3 runs (14 atoms): from 88 s (16 k-points, bands at 5 k-points) to 5.8 min (63 k-points, bands at 7 k-points) on 16 vCPUs (AMD EPYC), summing to 9.0 min.", "HSE06+SOC single point (14 atoms, 32 k-points): 12 min on 16 vCPUs (AMD EPYC).", "HSE06+SOC single point with band energies (14 atoms, 32 k-points, bands at 4 k-points): 13 min on 32 vCPUs (AMD EPYC).", "Together these used 13 vCPU-hours."]}}